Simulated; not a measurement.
{"formula": "Nd3CuGeS7", "space_group": "P6_3", "property": "surface energy and band edges", "of": {"face": "(1 1 -2 0)", "termination": "half a plane of Cu2Ge2S2, with 2 S at 0.34 Å beneath it as cut"}, "method": {"name": "r²SCAN on a slab, with HSE06 for the band edges that are marked so", "program": "our DFT code", "known_error": "In our tests on ten faces, ionisation energies were on average 0.4 eV off in HSE06 and 0.8 in r²SCAN, and up to 1.1 and 1.7 too low (MgO), and seven faces' affinities 0.3 and 0.4 eV off on average, and up to 0.9 and 1.2; the surface energy is untested."}, "notes": ["The band edges are the crystal's own, and leave out the face's states in the gap.", "The cut leaves half of one plane on each side, and a face that ends in a whole plane can have very different values.", "The cut breaks 9.7 Nd–S (2.84 to 3.05 Å), 3.9 Ge–S (2.18 to 2.23 Å) and 1.9 Cu–S (2.25 Å) bonds per nm², besides 3.9 Nd–Cu (3.20 Å) and 1.9 Cu–Cu (2.93 Å) contacts, for the two new faces together.", "The band edges leave out the 4f levels of Nd, which may really lie in the gap and set the ionisation energy or the affinity.", "The slab is bare and stoichiometric. A learned potential (PET-OMat) chose its cut and starting positions, from which r²SCAN relaxed it, with its middle held. A reconstruction may have been missed.", "The remaining notes are on the crystal's structure and ground state.", "Nd is calculated as trivalent, with its 4f electrons held in the core, so their moment and levels are left out. Its PAW file is pslibrary's, regenerated with an added f projector that was set by agreement with VASP.", "r²SCAN puts Cu's and Ag's filled d levels too high, so such a compound's gap is typically 0.6 to 1.1 eV too narrow, and can close."], "caution": "Some of these results are doubtful; see the notes after them.", "structure": {"cell": {"a": 10.191, "c": 5.857}, "sites": [["Nd", "6c", 0.1276, 0.3567, 0], ["Cu", "2a", 0, 0, 0.4686], ["Ge", "2b", "1/3", "2/3", 0.5832], ["S", "2b", "1/3", "2/3", 0.2106], ["S", "6c", 0.0905, 0.2514, 0.4795], ["S", "6c", 0.1051, 0.5838, 0.7354]], "relaxed_in": "r²SCAN", "starting_structure": "a calculated one from the Materials Project", "slab": {"atoms": 72, "thickness_A": 15.3, "surface_cell": {"a": 5.86, "b": 17.65, "gamma": 90.0}}}, "values": {"surface_energy_J_per_m2": 0.94, "ionisation_energy_eV": 5.71, "electron_affinity_eV": 3.78, "ionisation_energy_hse06_eV": 6.18, "electron_affinity_hse06_eV": 3.59, "gap_at_face_eV": 1.67, "filled_surface_states_above_valence_top_eV": 0.26, "tensile_surface_stress_averaged_over_directions_N_per_m": 1.4, "outer_atoms_move_out_from_slab_middle_A": {"Cu": -0.29, "S": -0.29, "Ge": -0.97}}, "ground_state": {"method": "r²SCAN", "program": "our DFT code", "energy_above_hull_meV_per_atom": 0, "magnetic_order_without_4f_moments": "none"}, "notes_on_the_results": {"notes": ["Relaxing forms new S–S bonds of 2.11 Å.", "It moves Ge atoms by up to 1.3 Å, so the values are of a face that has rearranged, and may no longer end as it was cut.", "Another cut of this face gives 0.94 J/m²."]}, "run_times": {"this_property": ["The learned potential PET-OMat, first guess at the structure, which DFT may not use (24 atoms): 10 s on 4 vCPUs (AMD EPYC).", "The learned potential PET-OMat, screening and relaxations of candidate slabs, 5 runs (at most 128 atoms): from 70 s (1 face) to 6.8 min (13 faces) on 16 vCPUs, summing to 14 min.", "Our DFT code, r²SCAN relaxation in a fixed cell, 6 runs (cell with vacuum): from 34 s (48 atoms, 6 k-points, 5 steps) to 62 s (72 atoms, 6 k-points, 5 steps) on 16 vCPUs (Intel Xeon), summing to 5.2 min.", "Our DFT code, r²SCAN single point, 23 runs: from 17 s (48 atoms, 6 k-points, cell with vacuum) to 32 min (120 atoms, 30 k-points, cell with vacuum) on 16 vCPUs, summing to 2.1 h.", "Our DFT code, r²SCAN single point, 7 runs: from 19 s (24 atoms, 20 k-points) to 1.7 min (48 atoms, 3 k-points, cell with vacuum) on 4 vCPUs (Intel Xeon), summing to 7.3 min.", "Our DFT code, r²SCAN single point with band energies, 3 runs (72 atoms, 8 k-points, bands at 18 k-points, cell with vacuum): 2.4 to 4.6 min each on 16 vCPUs (Intel Xeon), summing to 10 min.", "Our DFT code, r²SCAN single point with band energies, 2 runs (24 atoms, bands at 1 k-point): 14 s (16 k-points) and 30 s (36 k-points) on 4 vCPUs (Intel Xeon).", "Our DFT code, HSE06 single point with band energies (24 atoms, 36 k-points, bands at 3 k-points): 5.1 min on 16 vCPUs (Intel Xeon).", "Our DFT code, HSE06 single point, 3 runs (48 atoms, cell with vacuum): from 13 min (3 k-points) to 52 min (6 k-points) on 16 vCPUs (Intel Xeon), summing to 82 min.", "Together these used 66 vCPU-hours.", "These runs were for 9 cuts of its faces together."]}}